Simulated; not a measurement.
{"formula": "RhTe", "space_group": "P6_3/mmc", "property": "Bader charges", "method": {"name": "r²SCAN, with Bader's analysis of the density", "program": "our DFT code", "known_error": "In our tests on over 100 crystals, our DFT code's and VASP's mean charges of an element differed by 0.01 e in the median, and by about 0.3 e at most, in perchlorates, where our DFT code's match a calculation with all the electrons."}, "notes": ["A Bader charge is not an oxidation state: in a salt it's usually smaller, and in an alloy it also counts how the atoms share the space.", "Our own script averages the atoms' charges, and gives any maximum of the density on a bond between two like atoms of a non-metal or metalloid to those atoms.", "Electrons between the atoms, as in an electride, count as an atom's unless the density has a maximum there.", "The values leave out spin–orbit coupling.", "The remaining notes are on the crystal's structure and ground state.", "A real form can lie above another if it is made at high pressure or temperature. DFT can also misrank two forms, as r²SCAN puts rutile above anatase, and hcp Co above bcc."], "values": {"mean_charges_e": {"Rh": -0.17, "Te": 0.17}, "mean_basin_volumes_Å3": {"Rh": 17.1, "Te": 22.9}}, "structure": {"cell": {"a": 4.021, "c": 5.708}, "sites": [["Rh", "2a", 0, 0, 0], ["Te", "2c", "1/3", "2/3", 0.25]], "relaxed_in": "r²SCAN", "starting_structure": "a measured one from the Crystallography Open Database"}, "ground_state": {"method": "r²SCAN", "program": "our DFT code", "energy_above_hull_meV_per_atom": 54, "magnetic_order": "none"}, "notes_on_the_results": {"notes": ["The remaining notes are on the crystal's structure and ground state.", "The crystal lies 54 meV per atom above another structure of this formula, one built by analogy with a form of Rh₂SnTe, in space group P2_1/c."]}, "run_times": {"this_property": ["Our DFT code, r²SCAN single point with Bader charges (4 atoms, 3,468 k-points): 9 s on 4 vCPUs (AMD EPYC)."]}}